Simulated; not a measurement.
{"formula": "Ni2InGeO6", "space_group": "P1", "property": "refractive index and optical absorption", "method": {"name": "r²SCAN+U by independent particles, moved to HSE06's gap, without excitons, local fields, phonons or spin–orbit coupling", "program": "dft", "known_error": "We have no test on magnets, and in our tests on 54 other crystals with direct gaps over 1.2 eV, it missed the refractive index measured below the gap by 3% on average."}, "notes": ["Spin–orbit coupling, which is left out, may change the gap and this spectrum.", "The onsets share the error of HSE06's gap. In our tests on 44 magnetic insulators of 3d metals, HSE06 missed the measured gap, mostly an edge of absorption, by 0.7 eV on average, and was usually too wide.", "The remaining notes are on the crystal's structure and ground state.", "In our tests on oxides of divalent Mn or Ni, the gap in r²SCAN with a U was mostly too narrow, by up to 1.8 eV.", "r²SCAN+U can choose the wrong magnetic order, or give one to a crystal that really has none."], "caution": "Some of these results are doubtful; see the notes after them.", "values": {"refractive_index_at_long_wavelengths": 2.34, "electronic_permittivity": 5.47, "refractive_index_at_589_nm": 3.03, "refractive_index_at_589_nm_by_polarisation": {"nearly perpendicular to the ac plane": 2.31, "at 15° from c": 3.12, "at 16° from a": 3.53}, "birefringence_at_long_wavelengths": 0.419, "birefringence_at_589_nm": 1.222, "abbe_number": null, "onset_of_direct_absorption_at_1_per_μm_eV": 2.12, "onset_above_band_gap_eV": 0.06, "onset_of_direct_absorption_at_10_per_μm_eV": 2.16, "direct_absorption_at_589_nm_per_μm": 0, "efficiency_of_an_ideal_solar_cell_0.5_μm_thick_by_direct_absorption_percent": 19.6}, "structure": {"cell": {"a": 4.993, "b": 5.043, "c": 5.401, "alpha": 62.63, "beta": 89.74, "gamma": 61.43}, "sites": [["Ni", "1a", 0, 0, 0], ["Ni", "1a", 0.4922, 0.0226, 0.4655], ["In", "1a", 0.2086, 0.5864, 0.6138], ["Ge", "1a", 0.6927, 0.6116, 0.0723], ["O", "1a", 0.0703, 0.1508, 0.253], ["O", "1a", 0.2958, 0.0766, 0.7996], ["O", "1a", 0.425, 0.506, 0.2722], ["O", "1a", 0.6251, 0.5116, 0.7882], ["O", "1a", 0.7895, 0.8068, 0.2593], ["O", "1a", 0.8809, 0.8331, 0.798]], "relaxed_in": "r²SCAN+U (U = 2.4 eV on Ni)", "starting_structure": "a calculated one from the Alexandria database"}, "ground_state": {"method": "r²SCAN+U", "program": "dft", "energy_above_hull_meV_per_atom": 76, "magnetic_order": "antiferromagnetic"}, "notes_on_the_results": {"notes": ["Every transition is moved up by 1.34 eV, which makes the least direct gap 2.12 eV, as in HSE06. The band gap in HSE06 is 2.06 eV, and without phonons nothing is absorbed between the two.", "The transition across r²SCAN+U's least direct gap is weak: its Kane energy 2|p|²/m is 0.04 eV, as a mean over polarisations. No transition at that point up to 3.0 eV higher has a mean Kane energy of 1 eV. But absorption is strong just above that gap, so the transition across the least direct gap doesn't describe the edge.", "The polarisations' onsets lie close together: their spread, from where one reaches 1 per μm to where all do, is 0.01 eV.", "Up to 9 eV, the mean ε₂, smoothed by 0.1 eV, has peaks of 5.6 at 2.7 eV and 3.3 at 5.5 eV.", "The mean index rises by 0.3827 from 656 to 486 nm, for an Abbe number of 5.4, which doesn't count, since the crystal absorbs at or near those wavelengths.", "Sunlight (AM1.5G) offers 13.2 mA/cm² above the band gap of 2.06 eV, of which a film 500 nm thick on a mirror, with no reflection at its front, absorbs 12.1 by direct transitions. With only the radiative loss of a perfect absorber with that gap, a film's efficiency would be 19.6%. That is as uncertain as the absorption near the edge.", "The shift exceeds the gap that it corrects, so the strength of the absorption near the edge is uncertain. Where that absorption is strong, the index is uncertain too, even at long wavelengths. In a magnet one shift for all transitions is crude, and those within an ion's own shell, which colour many such crystals, are missing."]}, "run_times": {"this_property": ["HSE06 single point with band energies (20 atoms, 40 k-points, bands at 7 k-points, spin-polarised): 82 s on 16 vCPUs (AMD EPYC).", "r²SCAN+U single point with independent-particle optics (20 atoms, 192 k-points, 96-point k-mesh for the optics, 169 bands, k·p interpolation between the k-points, spin-polarised): 1.8 min on 16 vCPUs (AMD EPYC).", "r²SCAN+U single point with independent-particle optics (20 atoms, 192 k-points, 1 k-point for the optics, 45 empty bands, spin-polarised): 1.7 min on 16 vCPUs (AMD EPYC).", "Together these used 77 vCPU-minutes."]}}